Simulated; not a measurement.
{"formula": "CsAsF4", "space_group": "P2_1", "property": "lattice thermal conductivity", "of": {"temperature_K": 600}, "method": {"name": "the phonons' Boltzmann equation with three-phonon, four-phonon and isotope scattering, and wave-like tunnelling between branches, on forces from r²SCAN", "program": "The DFT code, phono3py 4.13 and FourPhonon 1.3, with our own scripts for the force constants", "known_error": "In our tests near 300 K, some in PBEsol, crystals that were too anharmonic for this method or had imaginary modes came out at 0.3 to 4 times the measured value."}, "notes": ["Wavevectors q are in the reciprocal axes of the conventional cell.", "The remaining notes are on the crystal's structure and ground state.", "The gap of a halide in r²SCAN is typically 25 to 35% too narrow, by our tests."], "caution": "Some of these results are doubtful; see the notes after them.", "structure": {"cell": {"a": 6.611, "b": 4.809, "c": 8.495, "beta": 111.87}, "sites": [["Cs", "2a", 0.0985, 0, 0.282], ["As", "2a", 0.4565, 1.0081, 0.8086], ["F", "2a", 0.1544, -0.0049, 0.6623], ["F", "2a", 0.233, 0.4756, 0.0892], ["F", "2a", 0.4529, 0.6437, 0.7804], ["F", "2a", 0.4963, 0.586, 0.3769]], "relaxed_in": "r²SCAN", "starting_structure": "a measured one from the Crystallography Open Database"}, "values": {"conductivity_W_per_m_K": null}, "ground_state": {"method": "r²SCAN", "program": "dft", "energy_above_hull_meV_per_atom": 0, "magnetic_order": "none"}, "notes_on_the_results": {"notes": ["The conductivity isn't settled, since at 600 K the calculated widths of its phonons are on average 54.5% of their frequencies, counting none as over 100%, and we trust this perturbation theory only up to 8%. Without four-phonon scattering, whose calculated rates are unsure once they are so high, the mean width would be 11.6%. The fitted force constants give no imaginary phonon.", "The solution itself came to 0.59 W/(m K), as a mean over directions. That and the figures below may be far off, and count as no values. In our tests, crystals that were too anharmonic mostly came out at 0.4 to 0.9 times their measured conductivities, but CuI at 4 times. The force constants were fitted to the forces in 142 randomly displaced supercells, with Born charges found by perturbation theory with r²SCAN.", "By direction, the solution came to 0.63 W/(m K) along a, 0.58 along b and 0.51 along c, and its principal values are 0.51, 0.58 and 0.67. The lowest lies 7° from c.", "The heat capacity is 1.91 MJ/(m³ K). In displacements as large as classical thermal motion's, the cubic forces are 29% of the harmonic ones. The strongest bonds set that figure, which says little of a loosely held atom. Over all the modes, most of which carry little heat, the phonons' widths are on average 54.5% of their frequencies, and would be 11.6% without four-phonon scattering. Four-phonon collisions make 60% of the scattering of those that carry the heat.", "Half of the heat is carried by phonons below 28 cm⁻¹, and nine tenths below 431, in a spectrum that reaches 652 and whose widest gap runs from 218 to 298. Half is carried by free paths of over 0.68 nm, in modes that hold 1.8% of the heat capacity. Half is carried by phonons that are faster than 1.5 km/s, and half by those that live longer than 0.50 ps. These medians follow whichever modes still carry the heat, so more scattering can raise them.", "By frequency, in steps of 50 cm⁻¹ from zero, the shares of the heat are 70, 3, 0, 0, 1, 0, 2, 7, 11 and 4%, with 2% above 500. By branch, counted from the lowest at each wavevector, the first 6 carry 20, 20, 18, 8, 5 and 1%, and the other 30 together 29%.", "These are the 8 modes with the largest shares of the heat on this mesh of 693 wavevectors, each with its number of equivalent wavevectors, its frequency, speed and lifetime, and their joint share: branch 3 at q = (0, 1/11, 1/7), ×4, 19 cm⁻¹, 2.5 km/s, 1.6 ps, 2.1%; branch 3 at q = (1/9, 0, 0), ×2, 16 cm⁻¹, 2.7 km/s, 2.2 ps, 1.9%; branch 3 at q = (0, 0, 1/7), ×2, 17 cm⁻¹, 2.9 km/s, 1.8 ps, 1.7%; branch 3 at q = (1/9, 1/11, 0), ×4, 23 cm⁻¹, 2.5 km/s, 1.2 ps, 1.6%; branch 2 at q = (0, 0, 1/7), ×2, 6 cm⁻¹, 1.1 km/s, 10 ps, 1.5%; branch 3 at q = (1/9, 0, −1/7), ×2, 15 cm⁻¹, 2.2 km/s, 2.4 ps, 1.4%; branch 3 at q = (0, 1/11, 0), ×2, 16 cm⁻¹, 2.4 km/s, 1.9 ps, 1.4%; branch 2 at q = (1/9, 1/11, 0), ×4, 12 cm⁻¹, 1.8 km/s, 1.9 ps, 1.3%. The modes nearest Γ also stand for the longer waves that the mesh misses, so their shares, and those of the lowest frequencies, depend on the mesh. The four-phonon rates are sampled at random, so the lifetime and share of a mode that is scattered mostly that way can be far off.", "It would be 30% higher without four-phonon scattering, the same with one isotope of each element, and the same by relaxation times, which treat every collision as resisting the flow. Tunnelling between modes gives 88% of it, or 0.52 W/(m K), which is left out of the shares of the heat above. In grains of 100 nm, whose walls scatter every phonon, it is 0.59 W/(m K), or 100% as much. That includes 0.52 W/(m K) of tunnelling, which was calculated again with the walls' scattering added to the modes' widths. Of the heat in those grains, tunnelling aside, half is carried below 29 cm⁻¹ and nine tenths below 432, and the lowest three branches carry 57%. With tunnelling, the conductivity within such a grain is 0.63 W/(m K) along a, 0.58 along b and 0.51 along c. Tunnelling isn't calculated again for the mean values without four-phonon scattering and with one isotope of each element, but is held at 0.52 W/(m K).", "By the fitted force constants, the lowest optical mode at Γ is 24 cm⁻¹, moving the atoms mostly along b, with 48% of its kinetic energy on Cs, 28% on As and 24% on F; and the lowest mode of the waves that double the cell, at q = (0, 0, 1/2), is 12 cm⁻¹, with 46% of its kinetic energy on Cs, 28% on As and 27% on F. Under 40 cm⁻¹ the fit can be off by tens of cm⁻¹, and can hide a weak instability. A mode can be low because its atoms are heavy, so these shares needn't show which atom is held most loosely.", "At 600 K its phonons are strongly damped. Heat then also shifts their frequencies, which is left out, and can change the value by a third or more.", "In its harmonic spectrum, by frozen waves, a mode at Γ or on the zone's boundary is too soft, beside the calculation's noise, to be sure of its frequency or that it's real."]}, "run_times": {"this_property": ["Drawing of randomly displaced supercells: 2 s on 4 vCPUs (Intel Xeon).", "r²SCAN single point, 44 runs: from 7 s (48 atoms, 6 k-points) to 12 s (60 atoms, 6 k-points) on 16 vCPUs (AMD EPYC), summing to 6.7 min.", "r²SCAN single point, 102 runs: from 10 s (36 atoms, 4 k-points) to 22 s (60 atoms, 3 k-points) on 4 vCPUs (AMD EPYC), summing to 27 min.", "r²SCAN DFPT permittivity and Born charges with their ground state (12 atoms, 36 k-points, further k-points of its own for the field's response): 14 s on 16 vCPUs (AMD EPYC).", "phono3py and FourPhonon, phonon Boltzmann transport with three-phonon scattering and randomly sampled four-phonon processes, after a fit of force constants to given forces (12 atoms, 693 three-phonon q-points): 5.8 min on 16 vCPUs (Intel Xeon).", "Together these used 5.2 vCPU-hours."]}}